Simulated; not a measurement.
{"formula": "KDy(C2O4)(SO4)·H2O", "space_group": "P2_1/c", "property": "Bader charges", "method": {"name": "r²SCAN+rVV10, with Bader's analysis of the density", "program": "our DFT code", "known_error": "In our tests on ten compounds of lanthanides with 4f in the core, our DFT code's charge on the lanthanide was 0.03 to 0.08 e higher than VASP's, and no other element's differed by more."}, "notes": ["Sites are numbered by element in the order of the structure's list, and are given only where an element's atoms differ by 0.05 e or more.", "A Bader charge is not an oxidation state: in a salt it's usually smaller, and in an alloy it also counts how the atoms share the space.", "Our own script averages the atoms' charges, and gives any maximum of the density on a bond between two like atoms of a non-metal or metalloid to those atoms.", "The remaining notes are on the crystal's structure and ground state.", "Dy is calculated as trivalent, with its 4f electrons held in the core, so their moment and levels are left out. Its PAW file is pslibrary's, regenerated with an added f projector that was set by agreement with VASP.", "The gap in r²SCAN+rVV10 is usually too narrow, but the 4f levels that are left out, above all Pr's and Tb's, can really lie inside a wide gap, and make the real one narrower still."], "caution": "The crystal's structure or ground state is in some doubt; see the notes after the results.", "structure": {"cell": {"a": 6.498, "b": 8.449, "c": 14.422, "beta": 112.99}, "sites": [["K", "4e", 0.0373, 0.1515, 0.3027], ["Dy", "4e", 0.3305, 0.2441, 0.5858], ["H", "4e", 0.0345, 0.0366, 0.9213], ["H", "4e", 0.2695, 0.4666, 0.4172], ["C", "4e", 0.3658, 0.5333, 0.733], ["C", "4e", 0.4114, 0.0377, 0.7791], ["S", "4e", 0.2636, 0.6655, 0.0273], ["O", "4e", 0.0531, 0.7426, 0.9611], ["O", "4e", 0.1767, 0.093, 0.945], ["O", "4e", 0.2168, 0.052, 0.1707], ["O", "4e", 0.2467, 0.0069, 0.5033], ["O", "4e", 0.2627, 0.1279, 0.723], ["O", "4e", 0.3024, 0.6888, 0.1336], ["O", "4e", 0.348, 0.609, 0.804], ["O", "4e", 0.3943, 0.5538, 0.345], ["O", "4e", 0.4502, 0.7365, 0.0073]], "relaxed_in": "r²SCAN+rVV10", "starting_structure": "a measured one from the Crystallography Open Database"}, "values": {"mean_charges_e": {"K": 0.89, "Dy": 2.33, "H": 0.64, "C": 1.76, "S": 4.11, "O": -1.35}, "charges_of_unlike_sites_e": {"O1": -1.44, "O2": -1.28, "O3": -1.29, "O4": -1.44, "O5": -1.28, "O6": -1.43, "O7": -1.28, "O8": -1.28, "O9": -1.44}, "mean_basin_volumes_Å3": {"K": 19.5, "Dy": 12.8, "H": 1.6, "C": 4.2, "S": 3.4, "O": 15.0}}, "ground_state": {"method": "r²SCAN+rVV10", "program": "our DFT code", "energy_above_hull_meV_per_atom": 14, "magnetic_order_without_4f_moments": "none"}, "notes_on_the_results": {"notes": ["The remaining notes are on the crystal's structure and ground state.", "Its volume ends 7% smaller than in the measured structure from which it began."]}, "run_times": {"this_property": ["Our DFT code, r²SCAN+rVV10 single point with Bader charges (64 atoms, 60 k-points): 73 s on 16 vCPUs (Intel Xeon)."]}}